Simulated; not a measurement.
{"formula": "Sb2S3", "space_group": "C2/m", "property": "point defect", "of": {"defect": "Sn on Sb's site", "site": ["Sb", "4i", 0.2461, 0, 0.6832]}, "method": {"name": "HSE06 supercell at one k-point, with the atoms held where r²SCAN+rVV10 left them after a search in PBEsol, and corrected for its size", "program": "VASP 6.6.1, with our DFT code for the band gap and the permittivities, and pydefect 0.10.1 for the correction", "known_error": "Twenty donors' levels were 0.13 eV from measured ones on average, but the eight deeper than 0.1 eV were 0.3 off and the worst 1.2."}, "notes": ["Only the nearest neighbours are listed, so longer bonds may be left out.", "The remaining notes are on the crystal's structure and ground state.", "The gap in r²SCAN+rVV10 is typically 20 to 30% too narrow, by our tests."], "caution": "Some of these results are doubtful; see the notes after them.", "values": {"host_band_gap_eV": 1.76, "stable_charges": [1, -1], "transition_levels": [{"charges": "+1/-1", "above_valence_band_eV": 0.51, "below_conduction_band_eV": 1.25}]}, "structure": {"cell": {"a": 14.374, "b": 3.793, "c": 9.482, "beta": 97.82}, "sites": [["Sb", "4i", 0.0068, 0, 0.2928], ["Sb", "4i", 0.2461, 0, 0.6832], ["S", "4i", 0.1509, 0, 0.1715], ["S", "4i", 0.3533, 0, 0.5034], ["S", "4i", 0.4301, 0, 0.1468]], "relaxed_in": "r²SCAN+rVV10", "starting_structure": "a guess, made by putting other elements into another crystal's structure, and relaxing or resizing it with learned potentials"}, "ground_state": {"method": "r²SCAN+rVV10", "program": "our DFT code", "energy_above_hull_meV_per_atom": 41, "magnetic_order": "none"}, "notes_on_the_results": {"notes": ["Charges from +1 to −1 were calculated, in a supercell of 50 atoms whose images lie 9.5 Å apart. There, at one mean-value k-point, away from Γ, VASP relaxed nine defect structures with PBEsol, and then, with r²SCAN+rVV10, the best at each charge that the defect held. A relaxation stops, often at its first step in the second functional, once it is predicted to gain under 4 meV more in the first or 8 meV in the second, and that gain is counted. One that runs out of steps may have up to 50 meV left. The size correction (after Kumagai and Oba) uses a static permittivity of 7 to 92 by axis. Of two sites it is on the one that is lowest at a charge of −1, by 0.07 eV in PBEsol. Its other charges were started only there, and on another site its levels may differ.", "VASP then ran HSE06 on four of the defect's structures and on the perfect cell, with the atoms held. Those are the states that were stable in r²SCAN or might become so, and the hybrid hasn't tested any other charge. The valence-band top is the perfect cell's highest level, moved by r²SCAN's step from its k-point to the true top, and the gap of 1.8 eV is HSE06's by our DFT code. These values leave out spin–orbit coupling, which narrows the ground state's gap by 0.04 eV.", "As the Fermi level rises through the gap, the defect's charge goes from +1 to −1. (+1/−1) lies 0.51 eV above the valence-band top and 1.25 eV below the conduction-band bottom. It takes more than one electron at once (negative U), and there the charge 0 lies 0.11 eV higher.", "Counting from the valence-band top, the study from r²SCAN+rVV10's energies, in the same gap, has (+1/−1) at 0.51 eV.", "At a charge of −1, it has 5 S at 2.58 to 2.92 Å, where Sb had 5 S at 2.45 to 2.84 Å. At a charge of +1, it has 5 S at 2.39 to 2.61 Å, where Sb had 5 S at 2.45 to 2.84 Å, and lies 0.5 Å off the site.", "The remaining notes are on the crystal's structure and ground state.", "Started from a learned potential's guess instead, DFT relaxes the crystal into another form, with space group C2/m and 24.91 Å³ per atom, which is 13 meV per atom lower.", "The crystal lies 41 meV per atom above another structure of this formula, one from the Materials Project in space group Pnma."]}, "run_times": {"this_property": ["Our DFT code, r²SCAN single point, 2 runs (10 atoms): 8 s (40 k-points) and 14 s (144 k-points) on 4 vCPUs (AMD EPYC).", "Our DFT code, r²SCAN single point with band energies (10 atoms, 40 k-points, bands at 98 k-points): 8 s on 16 vCPUs (AMD EPYC).", "Our DFT code, r²SCAN single point with band energies, 4 runs (10 atoms): from 8 s (40 k-points, bands at 10 k-points) to 21 s (80 k-points, bands at 4 k-points) on 4 vCPUs (AMD EPYC), summing to 55 s.", "Our DFT code, HSE06 single point with band energies (10 atoms, 60 k-points, bands at 6 k-points): 2.8 min on 16 vCPUs (AMD EPYC).", "Our DFT code, r²SCAN DFPT Γ-point phonons, permittivity and Born charges with their ground state (10 atoms, 108 k-points, further k-points of its own for the field's response): 50 s on 16 vCPUs (AMD EPYC).", "Our DFT code, r²SCAN DFPT Γ-point phonons with their ground state (10 atoms, 432 k-points): 79 s on 16 vCPUs (AMD EPYC).", "pydefect, finite-size charge corrections, 14 runs: 3 to 5 s each on 4 vCPUs (AMD EPYC), summing to 50 s.", "Its runs, timed or not, include those on the perfect crystal, and the semilocal search for the defect's structures."]}}